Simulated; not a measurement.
{"formula": "Pt2Sc2O7", "space_group": "Fd-3m", "property": "large polarons", "method": {"name": "r²SCAN, by Fröhlich's model and Feynman's solution of it, from the band masses, the Born charges and the vibrations at Γ", "program": "dft", "known_error": "In our tests on six simple semiconductors and halides, the electrons' coupling lay within 20% of the value that follows from measurements in five (listed by Devreese, arXiv:cond-mat/0004497) and was half of it in CuCl (whose measured phonon we took from memory), and holes, edges of d or f bands and compounds of Pb, Bi or Po weren't tested."}, "notes": ["Spin–orbit coupling is left out. Where an edge is made of the levels of Pt, other than s levels, it can change that carrier's mass severalfold, and the other values change with the mass.", "Masses are in electron masses, at the polar phonons' energy from each band edge, and α is the Fröhlich coupling. The model leaves out short-range forces, which can trap a carrier whatever its α.", "The remaining notes are on the crystal's structure and ground state.", "In our tests on compounds of Rh, Ir, Pd, Pt or Au with oxygen or a halogen, the gap in r²SCAN was typically 30 to 50% narrower than HSE06's, which may itself be too wide."], "structure": {"origin_choice": 2, "cell": {"a": 9.86}, "sites": [["Pt", "16c", 0, 0, 0], ["Sc", "16d", 0.5, 0.5, 0.5], ["O", "8b", 0.375, 0.375, 0.375], ["O", "48f", 0.3486, 0.125, 0.125]], "relaxed_in": "r²SCAN", "starting_structure": "a calculated one from the Materials Project"}, "values": {"electron_frohlich_coupling": 1.61, "electron_polaron_binding_meV": 84, "electron_polaron_mass_m_e": 1.5, "hole_frohlich_coupling": 2.01, "hole_polaron_binding_meV": 106, "hole_polaron_mass_m_e": 2.5, "mean_longitudinal_polar_phonon_meV": 51}, "ground_state": {"method": "r²SCAN", "program": "dft", "energy_above_hull_meV_per_atom": 0, "magnetic_order": "none"}, "notes_on_the_results": {"notes": ["ε∞ is 6.74 and ε₀ is 17.7, and 1/ε∞ − 1/ε₀, as a mean over directions, is 0.0919. The longitudinal polar modes that screen most lie between 23 and 90 meV. One mean stands for them only roughly.", "Electrons, at Γ: the conductivity mass is 1.1, and α uses ⟨√m⟩² = 1.1, over 2 bands. Summed over the polar modes, α is 1.61, and with a mean phonon of 51 meV the length √(ħ/2mω) is 8.3 Å. The polaron is bound by 83.9 meV, and its mass is 1.5. The bands' mixing, which is left out, would make the polaron heavier.", "Holes, at X: the conductivity mass is 1.7, and α uses ⟨√m⟩² = 1.7, over 2 bands. Summed over the polar modes, α is 2.01, and with a mean phonon of 51 meV the length √(ħ/2mω) is 6.6 Å. The polaron is bound by 106 meV, and its mass is 2.5. The bands' mixing, which is left out, would make the polaron heavier."]}, "run_times": {"this_property": ["r²SCAN DFPT Γ-point phonons, permittivity and Born charges with their ground state (22 atoms, 4×4×4 k-mesh, further k-points of its own for the field's response): 45 s on 16 vCPUs (AMD EPYC).", "r²SCAN single point with band energies, 2 runs (22 atoms, 4×4×4 k-mesh): 9 s (bands at 56 k-points) and 10 s (bands at 49 k-points) on 16 vCPUs (AMD EPYC).", "Together these used 17 vCPU-minutes."]}}